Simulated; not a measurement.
{"formula": "LaBi2F11", "space_group": "Ibam", "property": "optical response and colour of a metal", "method": {"name": "r²SCAN", "program": "dft", "known_error": "In our tests on 21 metals, its reflectance near 633 nm missed the measured one by 4 percentage points in the median, but by 19 to 28 in copper, TiN and AuAl₂, and in an earlier test by 38 in VN."}, "notes": ["The spectrum is that of independent particles, without local fields or spin–orbit coupling. The free electrons' damping isn't calculated, but taken as 0.1 eV. The transitions between bands are smeared by 0.1 eV, and their lifetimes, which would smooth peaks and dips, are left out.", "A reflectance is a flat surface's at normal incidence, and the colour is that of its mirror reflection in daylight. They and ε are means over polarisations. The film is free-standing and has that mean ε, and the sunlight is AM1.5G. The sphere is far smaller than the wavelength, and a value for a range is a mean over photon energy. The dip is the lowest clear local minimum from 390 to 750 nm, and its place is only rough.", "r²SCAN misplaces the f levels of La, so the transitions from or to them are unreliable."], "caution": "Some of these results are doubtful; see the notes after them.", "values": {"unscreened_plasma_energy_of_free_electrons_eV": null, "polarisation_of_plasmon_and_onset": "none, as they are those of the mean ε", "lowest_plasmon_eV": null, "interband_onset_eV": null, "reflectance_percent": {"450 nm": 6, "550 nm": 4, "633 nm": 2, "650 nm": 3}, "permittivity_at_633_nm": {"ε1": 1.6, "ε2": 0.01}, "dip_in_reflectance": {"wavelength_nm": 630, "reflectance_percent": 2}, "interband_ε2": {"0.5 eV": 17, "0.75 eV": 8.4, "1 eV": 5.2, "1.25 eV": 0.65, "1.5 eV": 0.16, "2 eV": 0.0, "3 eV": 0.66, "5 eV": 1.4}, "colour_CIELAB": {"L*": 23, "a*": -4, "b*": -10, "C*": 10}, "sunlight_absorbed_by_an_opaque_piece_percent": 73, "daylight_through_a_10_nm_film_percent": 98, "width_of_hyperbolic_range_eV": 0.9, "absorption_of_a_small_sphere_in_water_um2_per_um3": {"400 to 700 nm": 2.6, "700 to 1350 nm": 20}, "mean_interband_ε2_from_800_to_2500_nm": 5.3}, "structure": {"cell": {"a": 8.195, "b": 10.43, "c": 11.291}, "sites": [["La", "4a", 0, 0, 0.25], ["Bi", "8j", 0.1394, 0.3198, 0], ["F", "4d", 0.5, 0, 0], ["F", "8j", 0.1353, 0.7193, 0], ["F", "16k", 0.0999, 0.1839, 0.139], ["F", "16k", 0.2273, 0.0729, 0.369]], "relaxed_in": "r²SCAN", "starting_structure": "a calculated one from the Alexandria database"}, "ground_state": {"method": "r²SCAN", "program": "dft", "energy_above_hull_meV_per_atom": 51, "magnetic_order": "none"}, "notes_on_the_results": {"notes": ["In this method it is a semimetal, whose few free carriers depend on how the Fermi level is smeared. Their plasma energy comes out about 0.8 eV (0.5 along a, 1.2 along b and 0.3 along c), which is too rough to count as a value, and the plasmon gets none either.", "Up to 8 eV, the mean ε₂ of the transitions between bands has local peaks of 0.67 at 3.0 eV, 1.5 at 4.6 eV, 2.6 at 5.3 eV and 1.7 at 7.3 eV. It is already over 1 at 0.3 eV, the lowest energy that is looked at, so no onset is given. But it falls under 1 higher up. Counting only energies below 5 eV, it stays there longest from 1.22 eV, and that stretch ends at 4.39 eV.", "At 633 nm, depending on the polarisation, it reflects 0% along a, 0% along b and 7% along c, a contrast of 7 points.", "Between 0.5 and 5 eV, a small sphere of it in water absorbs with its most prominent peak at 1.32 eV, where its cross-section for each volume is 225 μm² per μm³ and ε is −3.5 + 0.22i for the polarisation that absorbs most. The sphere's plasmon needs ε₁ near −3.5 and a small ε₂.", "From 0.78 eV to 1.68 eV the crystal is hyperbolic: ε₁ is negative for one polarisation and positive for another, and in both larger in size than ε₂. The loss matters least at 1.56 eV, where ε is −0.74 + 0.02i along a, −0.75 + 0.39i along b and 2.6 + 0.02i along c. Its lower end is set by the negative ε₁, and just beyond it ε is −10 + 10i along b. Its upper end is set by the negative ε₁, and just beyond it ε is −0.16 + 0.19i along b.", "The remaining notes are on the crystal's structure and ground state.", "The ground state's bands, in r²SCAN, touch or overlap only slightly, and that functional can close a real gap."]}, "run_times": {"this_property": ["r²SCAN single point with independent-particle optics (28 atoms, 144 k-points, 72-point k-mesh for the optics, 285 bands, k·p interpolation between the k-points): 66 s on 16 vCPUs (AMD EPYC)."]}}